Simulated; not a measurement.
{"formula": "Mn2Pt9Ga", "space_group": "P4/mmm", "property": "magnetic ground state among collinear orders", "method": {"name": "r²SCAN", "program": "dft", "known_error": "On metals of V to Ni other than oxides and halides in our tests, it told rightly whether a magnet has a net moment or is an antiferromagnet in 82 of 96, made strong magnets' net moments 14% too large on average, and gave moments to 13 of 22 that have no magnetic order. Its competing phases and elements may have used any of our builds. Put on one zero, their energies agreed within 0.13 meV per atom in nine of ten, but about one magnetic run in fifty ended in another state."}, "notes": ["The moments are spins alone, and a site's is that within a sphere whose radius is about 0.4 of its atom's shortest bond.", "A label such as Pt2 counts that element's sites, in the structure's order.", "The values with spin–orbit coupling rest on a further run, with no atom moved and the spins started along c. All the others leave it out.", "The polarisation is averaged over about 0.1 eV.", "Moments that are too large can reverse the polarisation's sign, as they do in iron.", "In our tests r²SCAN made most magnetic metals' net moments too large, a few by over half. A weak moment can be several times too large, and even a large one may not be real."], "caution": "Some of these results are doubtful; see the notes after them.", "values": {"magnetic_order": "ferromagnetic", "kind_of_order_is_decided_in_this_method": true, "net_moment_μB_per_formula_unit": 9.18, "magnetisation_T": 0.6, "site_moments_μB": {"Mn": 4.06, "Pt2": 0.21, "Pt3": 0.2, "Pt4": 0.1}, "spin_polarisation_at_fermi_level_percent": 20, "with_spin_orbit": {"sizes_of_spin_moments_μB": {"Mn": 4.06, "Pt": {"from": 0.0, "to": 0.18}}, "net_spin_moment_μB_per_formula_unit": 8.98}, "without_it_on_the_same_k_points": {"sizes_of_spin_moments_μB": {"Mn": 4.07, "Pt": {"from": 0.02, "to": 0.17}}, "net_spin_moment_μB_per_formula_unit": 8.92}, "list_of_orders": [{"order": "parallel spins", "energy_meV_per_magnetic_atom": 0}, {"order": "spins opposed in none of the Mn–Mn pairs at 3.91 Å, none at 5.53 Å and all at 7.79 Å", "energy_meV_per_magnetic_atom": 18.1}, {"order": "spins opposed in 1/5 of the Mn–Mn pairs at 3.91 Å, half at 5.53 Å and none at 7.79 Å", "energy_meV_per_magnetic_atom": 40}, {"order": "spins opposed in 3/5 of the Mn–Mn pairs at 3.91 Å, 3/4 at 5.53 Å and none at 7.79 Å", "energy_meV_per_magnetic_atom": 50}, {"order": "spins opposed in all of the Mn–Mn pairs at 3.91 Å, none at 5.53 Å and none at 7.79 Å", "energy_meV_per_magnetic_atom": 152}]}, "structure": {"cell": {"a": 3.915, "c": 11.699}, "sites": [["Mn", "2g", 0, 0, 0.333], ["Pt", "1c", 0.5, 0.5, 0], ["Pt", "2e", 0, 0.5, 0.5], ["Pt", "2h", 0.5, 0.5, 0.3324], ["Pt", "4i", 0, 0.5, 0.166], ["Ga", "1a", 0, 0, 0]], "relaxed_in": "r²SCAN", "starting_structure": "a calculated one from the Alexandria database"}, "ground_state": {"method": "r²SCAN", "program": "dft", "energy_above_hull_meV_per_atom": 11}, "notes_on_the_results": {"notes": ["By their coarse meshes of k-points, the list's energies can be several meV off.", "This is the lowest state found from 13 collinear starts. The list's distances and energies, per Mn, are from rougher runs with fewer k-points, on the structure relaxed from parallel spins. With the full k-points, and relaxed only where that promised a gain, the best other state lies 14.7 meV per Mn higher. The list leaves out further states, from +50 up."]}}